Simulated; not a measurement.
{"step": "RuF5* → RuF4* + F*", "covered_by": "Al*, 16 in the cell, or 14.9 a nm²", "face": "RuAl(100)", "about": "Part of a network of reactions for the thermal atomic layer deposition of RuAl on itself. The slab was cut from the crystal at rev-vdW-DF2's lattice (a = 2.993 Å), and is 8.8 Å thick, with its lowest 57% of atoms held and Al outermost. In rev-vdW-DF2 it had the lowest surface energy of 8 endings of 5 low-index faces that aren't polar, each in its smallest cell, at chemical potentials midway between those of the film's equilibria with its two neighbouring solids. In rev-vdW-DF2's tests of this slab with Cl, CO and an adatom, a finer k-mesh than the energies' moved an energy of adsorption by up to 0.02 eV (0.9%), a wider cell (where the site was the same) by 0.02 eV (0.9%), and more held layers by 0.02 eV (1.2%), where the percentages are of those energies' mean size.", "method": "Plane-wave PAW DFT in our DFT code. rev-vdW-DF2 made the structures and vibrations, from starts that learned potentials proposed, and r²SCAN+rVV10, optB88-vdW and RPBE are single points on those structures. optB88-vdW is close kin to rev-vdW-DF2, so their agreement shows little. RPBE has no dispersion, so it binds large fragments too weakly, to the slab and to each other. A star marks what is adsorbed. Energies are electronic, with no zero-point energy unless they say so. PET-MAD ran with D3 dispersion. The slab is Al48Ru36, with its lowest 48 atoms held, in a cell of 1.07 nm² by 27.5 Å, with a dipole correction. Its k-mesh is 2×2 shifted for structures and 3×3 for energies, which are extrapolated from a Gaussian smearing of 0.2 eV. Each energy had a search for lower electronic states. rev-vdW-DF2's also tested for a magnet, and the other methods have spin only where it found one. In a bond or a structure the slab's atoms are marked (s) and the layer's (l), and z is from the slab's highest atom under the layer alone. Atoms count as bonded within 1.22 times the sum of their covalent radii plus 0.1 Å, and hollows of different stacking aren't told apart. Wavenumbers are with the slab held still, so by the reduced mass the stretch of a bond to one of its atoms is too low, by up to about half where that atom is much the lighter. The layer is held still too, so the stretch of a heavy atom's bond to one of its light atoms can be several times too low. The layer serves as the surface. Its atoms stay near their places in the lowest arrangement found in which all touch the slab, and none of the slab's moves by over about 1.8 Å. Each energy is taken against that layer alone. Whatever the equation names is added to the whole layer. Whether such a layer would form, or last at a process's temperature, isn't tested here. Each reactant and product is at its lowest found, in a cell of its own with the whole layer.", "the_layer_alone_in_rev-vdW-DF2": {"copies_by_their_bonds": {"Al to 4 Al and 1 Ru": 8, "Al to 4 Al": 4, "no bond to the slab": 4}, "contacts_of_bonding_length_between_copies": {"Al–Al": 40}}, "search": "The learned potential PET-MAD began 18 scans and 40 guesses with the bonds half made, and refined the lowest. DFT tried 3 of its lowest paths, and a lower one may exist. Moves between sites are taken to be faster than the step.", "known_errors": ["Against 15 barriers of small molecules on Ru, Rh, Ir and NiAl, derived from measurements (three are those of functionals that match molecular beams, one of them RPBE), the mean absolute error was 0.41 eV (46% of the mean size) in rev-vdW-DF2, 0.50 (55%) in r²SCAN+rVV10, 0.35 (39%) in optB88-vdW and 0.16 (18%) in RPBE. On average rev-vdW-DF2 put the 7 from the gas 0.56 eV (77%) too low, the 5 splittings on the surface 0.29 eV (31%) too low and the 3 recombinations 0.28 eV (22%) too high. In rev-vdW-DF2, 29 differences between them of over 0.2 eV (0.87 on average) were 58% off, and 86% had the right sign. So rev-vdW-DF2 missed our pass mark (0.2 eV and 25%, with differences under 50% off and 85% right in sign). RPBE met it. Trends between faces are barely tested. No measured case had a halogen, a precursor or a large ligand, or was on Mo or a silicide.", "In all 26 whole reactions that were checked against tabulated enthalpies (of metal halides, carbonyls and RuO₄), all four methods put the way from the gaseous precursor to the film too far uphill, by a mean 1.6 to 1.9 eV a molecule (47% to 57% of the mean size). Their spread doesn't show this error, and how it's shared among the steps is unknown.", "That check is of clean faces. Among spectators only two values were checked, water's binding among O on Ru and CO's barrier to burning among O on Rh (with 0.44 of a layer, against the measured 0.5), and the mean absolute error was 0.18 eV (20% of the mean size) in rev-vdW-DF2, 0.33 (37%) in r²SCAN+rVV10, 0.18 (21%) in optB88-vdW and 0.27 (30%) in RPBE. These are too few for a pass.", "A lower arrangement may exist. A fragment that is no step's reactant has seldom had such a start.", "Of 161 random states and tops on covered faces, a search twice as long from another seed found one lower by over 0.1 eV for 29 (18%), by 1.12 eV at most, and only a higher one for 25. It found one for 1 of the 2 that had none.", "In 14 random cases with no spin in the narrower cells, VASP's r²SCAN+rVV10 gave the saddles' heights over their two ends within 0.008 eV of this program's on average (1.0% of their mean size), and 0.04 eV at worst."], "outcome": "The top is a saddle that was converged on DFT's forces, with a negative curvature along its mode. DFT relaxations from its two sides gave the structures before and after it. Those could stop at 0.05 eV/Å, so either may be a shelf and no true minimum.", "top_above_the_reactants_eV": {"covered": {"rev-vdW-DF2": 0.02, "r²SCAN+rVV10": 0.01, "optB88-vdW": 0.0, "RPBE": -0.07, "range": "0.09 eV, of values near zero (0.02 eV without RPBE)"}, "clean": {"rev-vdW-DF2": 0.65, "r²SCAN+rVV10": 0.72, "optB88-vdW": 0.62, "RPBE": 0.56}}, "top_above_the_free_molecule_eV": {"covered": {"rev-vdW-DF2": -7.38, "r²SCAN+rVV10": -7.95, "optB88-vdW": -7.68, "RPBE": -6.16, "range": "1.79 eV, 25% of their mean size (0.57 eV without RPBE)", "signs": "agree"}, "clean": {"rev-vdW-DF2": -8.28, "r²SCAN+rVV10": -8.49, "optB88-vdW": -8.57, "RPBE": -7.21}}, "rise_of_the_top_from_the_clean_face_eV": {"rev-vdW-DF2": 0.89, "r²SCAN+rVV10": 0.54, "optB88-vdW": 0.89, "RPBE": 1.05, "range": "0.51 eV, 61% of their mean size (0.35 eV without RPBE)", "signs": "agree"}, "rates": {"about": "By transition-state theory, at kT/h over the highest in free energy of the top and the two sides, with no tunnelling, diffusion or count of equivalent paths. Where two fragments meet, a constant is per site, and is to be multiplied by both coverages. The adsorbate's atoms vibrate harmonically on a rigid slab, with imaginary modes and those under 50 cm⁻¹ raised to that, which understates the entropy of what is loosely bound. They leave out the layer's own vibrations and the entropy of its arrangements. The products apart have no energy here, so no rise to them is counted.", "°C": [200, 300, 400], "forward": "In every method its free energy only falls, so it's at the theory's ceiling of kT/h, about 1e13 per s.", "from_the_gas": {"about": "Of an ideal gas that is trapped at every collision, and then either leaves or takes this step, on 15 sites a nm².", "collisions_per_site_and_s_at_10_Pa": [5800.0, 5200.0, 4800.0], "log10_chance_per_collision": {"rev-vdW-DF2": [0.0, 0.0, 0.0], "r²SCAN+rVV10": [0.0, 0.0, 0.0], "optB88-vdW": [0.0, 0.0, 0.0], "RPBE": [0.0, 0.0, 0.0], "range": [0.0, 0.0, 0.0], "range_without_RPBE": [0.0, 0.0, 0.0]}}}, "in_rev-vdW-DF2": {"apart": {"RuF5*": "Ru to 3 Al; F to 1 Al (×4)"}, "along_the_path": {"before": {"eV_against_the_top_on_the_structures_mesh": -0.05, "parting_Ru1–F5_Å": 2.16, "bonded": "Ru to 3 Al; F to 1 Al (×4)"}, "top": {"eV_against_the_top_on_the_structures_mesh": 0.0, "parting_Ru1–F5_Å": 2.33, "bonded": "Ru to 4 Al; F to 1 Al (×4)"}, "after": {"eV_against_the_top_on_the_structures_mesh": -1.21, "parting_Ru1–F5_Å": 3.54, "bonded": "Ru to 4 Al; F to 1 Al (×4)"}}, "at_the_top": {"bonds_to_the_slab_Å": {"Ru1–Al(l)": [2.51, 2.56, 2.64, 3.16], "F3–Al(l)": [1.73], "F4–Al(l)": [1.74], "F5–Al(l)": [1.74], "F6–Al(l)": [1.77]}, "own_bonds_Å": {"Ru1–F2": 1.9, "Ru1–F3": 2.2, "Ru1–F4": 2.32, "Ru1–F5": 2.33, "Ru1–F6": 2.15}, "bader_charge_e": -3.87, "bader_charges_e": {"Ru1": -0.01, "F2": -0.56, "F3": -0.83, "F4": -0.82, "F5": -0.86, "F6": -0.8}, "work_function_eV": {"the_layer_alone": 4.3, "with_it": 5.86}, "moment_of_the_cell_μB": 0.74, "wavenumbers_cm-1": "142i 74 80 89 121 138 145 159 173 178 200 225 309 474 481 508 512 577", "structure_Å": "Ru1 0.00 0.00 4.17; F2 -0.61 0.08 5.97; F3 -0.10 -2.16 4.60; F4 2.14 -0.48 4.93; F5 -2.17 0.68 3.66; F6 0.14 2.14 4.31; Al(l) -0.09 -0.64 1.69; Al(l) 0.92 2.01 2.73; Al(l) 0.28 -2.96 3.11; Al(l) 2.31 -0.29 3.21; Al(l) -2.47 0.93 1.96"}}, "notes": ["Past the top further bonds part, to give RuF3* + 2 F*, so the path doesn't end at the equation's products.", "The top's structure and vibrations were found without spin. Its single point has spin, which lowers it by 0.05 eV in rev-vdW-DF2.", "Where a top lies below the reactants or the products, the barrier is only the rise to the higher of those."], "doubts": ["Some of these results are doubtful; see the notes after them."], "notes_on_the_results": {"doubts": ["RuF5* moves an atom of the slab or the layer by 1.05 Å, so it doesn't simply lie on the face as that was cut.", "On PET-MAD 40 of 112 starts of RuF5* broke up, so it may split as it lands. Its state is only the lowest that stayed whole.", "On PET-MAD 50 of 112 starts of RuF5* on the clean face broke up, so it may split as it lands. Its state is only the lowest that stayed whole.", "The top moves an atom of the slab or the layer by 1.14 Å, so it doesn't simply lie on the face as that was cut.", "The layer itself may not last. In rev-vdW-DF2 a structure of it in which a copy rose out of contact with the slab lay 0.46 eV lower, and was set aside."]}, "run_times": ["a search for a fragment's layers with the learned potential PET-MAD (108 atoms): 731 s on 16 vCPUs (AMD EPYC).", "anneals by molecular dynamics, and relaxations with a learned potential, and not DFT (100 atoms): 118 s on one shared H100.", "relaxations with a learned potential, and not DFT (100 atoms): 1 s on one shared H100.", "rev-vdW-DF2 relaxation of a slab in our DFT code, 5 runs (100 atoms): 37 to 77 s each on 16 vCPUs (AMD EPYC, Intel Xeon).", "rev-vdW-DF2 single point on a slab in our DFT code, with a search for lower electronic states, 4 runs (100 to 106 atoms): 85 to 355 s each on 16 vCPUs (AMD EPYC, Intel Xeon).", "a search for a fragment's poses with the learned potential PET-MAD (106 atoms): 1,980 s on 16 vCPUs (Intel Xeon).", "a search for a step's saddles with the learned potential PET-MAD (106 atoms): 1,465 s on 16 vCPUs (Intel Xeon).", "rev-vdW-DF2 search for a saddle and its ends in our DFT code, with the learned potential PET-MAD choosing the steps, 2 runs (106 atoms): 1,255 to 1,806 s each on 16 vCPUs (AMD EPYC, Intel Xeon).", "r²SCAN+rVV10 single point on a slab in our DFT code, with a search for lower electronic states (100 atoms): 182 s on 16 vCPUs (Intel Xeon).", "optB88-vdW single point on a slab in our DFT code, with a search for lower electronic states (100 atoms): 37 s on 16 vCPUs (AMD EPYC).", "RPBE single point on a slab in our DFT code, with a search for lower electronic states (100 atoms): 67 s on 16 vCPUs (Intel Xeon).", "r²SCAN+rVV10 single point on a slab in our DFT code, with a search for lower electronic states (106 atoms): 424 s on 32 vCPUs (Intel Xeon).", "optB88-vdW single point on a slab in our DFT code, with a search for lower electronic states (106 atoms): 282 s on 32 vCPUs (Intel Xeon).", "RPBE single point on a slab in our DFT code, with a search for lower electronic states (106 atoms): 101 s on 32 vCPUs (AMD EPYC).", "rev-vdW-DF2 force constants of an adsorbate by finite differences in our DFT code (106 atoms): 484 s on 16 vCPUs (AMD EPYC)."]}